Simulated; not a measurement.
{"property": "capture of carriers at a defect's level", "host": "zinc-blende CdTe", "formula": "CdTe", "space_group": "F-43m", "defect": "Cr on a site of Cd", "symbol": "Cr_Cd", "level": "(0/-1)", "series": ["Capture at the levels of Cr_Cd in zinc-blende CdTe", "Capture at the (0/-1) level of Cr_Cd in zinc-blende CdTe, alone and with a neighbouring defect", "Capture at the (0/-1) level of defects on a site of Cd in zinc-blende CdTe", "Capture at the (0/-1) level of Cr on a cation's site, in several hosts"], "method": "Every value is calculated by DFT, and not measured, in our plane-wave PAW DFT code. Each is under its method's name: the screened hybrid HSE06; DD-r²SCAN, which is r²SCAN with a share of 1/ε∞ = 0.133 of unscreened exact exchange; the middle-range hybrid HISS; or plain r²SCAN, whose gap is too narrow. The cell has 216 sites, on r²SCAN's lattice, with one mean-value k-point and smooth cutoffs centred on 390 eV (HSE06 and HISS) and 540 eV (DD-r²SCAN and r²SCAN). The defect's runs and the band edges take large frozen cores for Cd and Te. Each charge's start came from a search of many sites, shapes and spins in r²SCAN and HSE06. HSE06 relaxed those starts. To find two states that a downhill path joins, one charge's structure is then given the other charge and relaxed. Each method relaxed both states at those spins, and followed each along the line through the minima, with closed shells kept unpolarised. Lower electronic states were searched for at both minima's structures, and not at the other points. The points take a looser SCF tolerance than the default, which moved a test's energy by under 0.2 meV. Where the carrier leaves its orbital on the defect, the difference of the two curves is extended as a straight line. Levels have Kumagai and Oba's correction (Phys. Rev. B 89, 195205), and count from that method's own band edges. The ions beyond the cell are added, as a second vibration that a point charge displaces, to the relaxation energies, Huang–Rhys factors, light, barriers and cross-sections. Cross-sections follow Alkauskas, Yan and Van de Walle (Phys. Rev. B 90, 075202), on each method's anharmonic curves. All take HSE06's electron–phonon coupling with the bands within 26 meV of the edge, uncorrected for the cell's charge, and a point charge's Sommerfeld factor at HSE06's harmonic mean mass. That analysis is by our own code. There is no spin–orbit coupling, dispersion term, vibrational entropy or narrowing of the gap by vibrations.", "lab_check": {"result": "This kind missed most of the marks that were set before it was compared with measurements. Only its levels passed. The figures are HSE06's, mostly for Si, Ge and GaN, and no gate oxide or silicon nitride was checked.", "levels": "Passed in HSE06 and DD-r²SCAN, and missed in the other two. 55 of 57 were found, and missed by 0.13 eV on average (10% of the gap), and by up to 0.67. DD-r²SCAN's missed by 0.13, HISS's by 0.18 and r²SCAN's by 0.28. Differences within a host missed by 0.14 eV, which is 90% of their mean size, though those over 0.2 eV had the right sign in 93% of pairs. The only three in oxides (Ga₂O₃ and ZnO) were all about 0.4 eV too shallow (34 to 71% of their depth). HSE06's gaps of GaN and AlN are 8% too narrow, and the other hybrids' 5 to 16% too wide. Oxides' gaps may be further off.", "relaxation_energies": "Missed. 20 were too large by 0.17 eV on average (53% of the measured mean), as an offset and not a factor, and the other hybrids' were larger still. In GaN about 0.07 eV of that comes from how the measured ones are defined. Changes within a host were good to 28%, and those over 0.1 eV had the right sign in 96% of pairs. Ten phonon energies were 37% too low, largely as they leave out the ions beyond the cell.", "light": "Missed. All 16 energies were too low, by 0.45 eV on average (17%; DD-r²SCAN's missed by 12% and HISS's by 11%) and by up to 1.3 in ZnO, though changes over 0.2 eV within a host all had the right sign. Ten widths in GaN were within 11% on average, but their order was unreliable.", "cross_sections": "Missed badly. 30 of 44 got a value. The 16 that release under three times their relaxation energy were off by a median factor of 10, and by up to 10⁵. The other 14 were off by a median factor of about 6,000, and by up to 10¹⁰ or more, nearly all too low, as were all 7 at attractive centres.", "barriers": "Missed. The cross-sections' own had a value for only 11, which missed by 0.02 eV on average, or as much as their size. Of the 16 classical barriers on the curves, 8 were under 0.1 eV, and the rest were 0.12 to 2.3 eV. So a high barrier or a small cross-section here doesn't show that the real capture is slow."}, "known_error": "A random sample, of 69 levels of 25 defects, was repeated in HSE06 in a cell about twice as large, at one k-point. In gaps over 2 eV the levels moved by 0.3% of the gap on average, the relaxation energies by 1.5% of their mean and the barriers by 5% of theirs. In narrower gaps those were 1.3%, 7% and 27%, the last mostly in a few cases. Cross-sections typically moved under twofold, but at worst by over 10⁵ (in Ge). By the later, fuller set of those repeats, about one in nine distances between the minima, and one in seven Huang–Rhys factors, moved by 10% or more. Searching 26 crossings in all coordinates changed their barriers by about 20% of their mean, and lowered 5 by over 0.1 eV. In a small cell, VASP's HSE06 repeated 172 sums of the two relaxation energies to 0.3% of their mean in the wider gaps, and to 0.5% in the narrower. In one more it ended in another electronic state, and was 55% higher. A barrier that rests on an extended curve is rough. Searching 47 defects again, with three times the random moves, found a state that was over 0.1 eV lower at 5 of their 154 stable charges (3%), all in oxides.", "definitions": "Q is the mass-weighted distance along the straight line from the higher charge's minimum (x = 0) to the lower's (x = 1). A charge's relaxation energy is its energy at the other's structure above its own minimum. Its phonon energy is from the cell's curvature along Q about that minimum, and its Huang–Rhys factor counts the phonons in its relaxation. A barrier on the curves is the least classical energy at which the two states meet, with the carrier at its band's edge. Tunnelling or a crossing off the line can make a real activation energy far lower, and a repulsive centre's field adds to it. Marcus's is (released − λ)²/4λ, for the mean relaxation energy λ, where the two are within twofold. A capture is inverted if it releases more than the final charge's relaxation energy. Light's energies are vertical ones, between the level and that band's edge. They're given where they lie in the gap and both charges keep the carrier on the defect, and don't show that it glows. A width is at half height, for a Gaussian. It takes one vibration along the line for all those in the cell, and so is narrower than they would give wherever soft and stiff ones both take part. A cross-section is for direct capture by many phonons alone, into one final structure, and is the coefficient over √(3kT/m), with the density-of-states mass. It leaves out capture through excited or hydrogen-like states, other vibrations, Auger capture and light, so a real one can be far larger. The carrier is taken to be in its band, though many oxides trap holes by themselves. A host's atom between the sites, with an empty site beside it, has sometimes just swung aside by about 1 Å, with its bonds whole. A small v is a vacancy.", "notes_with_values_in_HSE06_unless_they_name_another_method": ["Some of these results are doubtful; see the notes after them."], "band_gap_eV": {"HSE06": 1.51, "DD-r²SCAN": 1.8, "HISS": 1.85, "r²SCAN": 1.17}, "level_above_valence_band_eV": {"HSE06": 1.35, "DD-r²SCAN": 1.45, "HISS": 1.56, "r²SCAN": 1.07}, "distance_between_the_minima_u½Å": {"HSE06": 4.75, "DD-r²SCAN": 4.73, "HISS": 4.09, "r²SCAN": 4.97}, "longest_move_of_an_atom_Å": {"HSE06": 0.13, "DD-r²SCAN": 0.13, "HISS": 0.11, "r²SCAN": 0.13}, "part_of_each_relaxation_energy_from_ions_beyond_the_cell_eV": 0.04, "states": [{"charge": 0, "net_spin_μB": 4, "structure_in_HSE06": "One Cr lies on a 4-fold site of Cd, with 4 Te at 2.75 to 2.77 Å.", "relaxation_energy_eV": {"HSE06": 0.17, "DD-r²SCAN": 0.16, "HISS": 0.17, "r²SCAN": 0.14}, "phonon_energy_meV": {"HSE06": 7, "DD-r²SCAN": 7, "HISS": 8, "r²SCAN": 6}, "Huang_Rhys_factor": {"HSE06": 21.0, "DD-r²SCAN": 19.0, "HISS": 18.0, "r²SCAN": 19.0}}, {"charge": -1, "net_spin_μB": 5, "structure_in_HSE06": "One Cr lies on a 4-fold site of Cd, with 4 Te at 2.78 Å.", "relaxation_energy_eV": {"HSE06": 0.17, "DD-r²SCAN": 0.18, "HISS": 0.18, "r²SCAN": 0.15}, "phonon_energy_meV": {"HSE06": 7, "DD-r²SCAN": 7, "HISS": 8, "r²SCAN": 6}, "Huang_Rhys_factor": {"HSE06": 21.0, "DD-r²SCAN": 21.0, "HISS": 18.0, "r²SCAN": 20.0}}], "electron_capture": {"reaction": "Cr_Cd(0) + e⁻ → Cr_Cd(-1)", "centre": "neutral", "energy_released_eV": {"HSE06": 0.16, "DD-r²SCAN": 0.35, "HISS": 0.29, "r²SCAN": 0.1}, "barrier_on_the_curves_eV": {"HSE06": 0.0, "DD-r²SCAN": 0.04, "HISS": 0.02, "r²SCAN": 0.0}, "Marcus's_barrier_eV": {"HSE06": 0.0, "DD-r²SCAN": 0.05, "HISS": 0.02, "r²SCAN": 0.0}, "emitted_light_eV": {"DD-r²SCAN": 0.18, "HISS": 0.11}, "its_width_at_0_K_eV": {"DD-r²SCAN": 0.1}, "absorbed_light_that_frees_the_carrier_eV": {"HSE06": 0.33, "DD-r²SCAN": 0.51, "HISS": 0.46, "r²SCAN": 0.25}, "no_cross_section": "No usable electron–phonon coupling was obtained."}, "hole_capture": {"reaction": "Cr_Cd(-1) + h⁺ → Cr_Cd(0)", "centre": "attractive", "energy_released_eV": {"HSE06": 1.35, "DD-r²SCAN": 1.45, "HISS": 1.56, "r²SCAN": 1.07}, "barrier_rests_on_an_extended_curve_in": "HSE06, DD-r²SCAN, HISS and r²SCAN", "barrier_on_the_curves_eV": {"HSE06": 2.16, "DD-r²SCAN": "over 2.5", "HISS": "over 2.5", "r²SCAN": 1.52}, "Marcus's_barrier_eV": {"HSE06": 2.03, "DD-r²SCAN": 2.44, "HISS": "over 2.5", "r²SCAN": 1.43}, "emitted_light_eV": {"HSE06": 1.18, "DD-r²SCAN": 1.29, "HISS": 1.39, "r²SCAN": 0.93}, "absorbed_light_that_frees_the_carrier_eV": {"DD-r²SCAN": 1.62, "HISS": 1.73}, "doubts_on_the_cross_section": "In HSE06 the capture releases over three times its relaxation energy, where one vibration gives far too little, and other routes usually take over. An attractive centre often captures much faster through its hydrogen-like states.", "direct_multiphonon_cross_section_at_300_K_cm²": {"HSE06": "under 1e-24", "DD-r²SCAN": "under 1e-24", "HISS": "under 1e-24", "r²SCAN": "under 1e-24"}, "in_HSE06": {"coupling_eV_per_u½Å": 0.0027, "coupling_taken_at": "Cr_Cd(0)", "Sommerfeld_factor_at_300_K": 7.1}}, "agreement_between_methods": {"the_level_lies": {"in the gap's upper half": "HSE06, DD-r²SCAN, HISS and r²SCAN"}, "the_lower_barrier_on_the_curves_is": {"the electron's": "HSE06, DD-r²SCAN, HISS and r²SCAN"}, "the_electron's_capture_is": {"not inverted": "HSE06 and r²SCAN", "inverted": "DD-r²SCAN and HISS"}, "the_hole's_capture_is": {"inverted": "HSE06, DD-r²SCAN, HISS and r²SCAN"}, "range_of_λ_among_the_hybrids_as_percent_of_its_mean": 3}, "atoms_in_HSE06": {"orbital_that_takes_the_carrier": "By Löwdin's projections at x = 0.5 and one k-point, which can make like atoms differ, it has 69% on Cr1 (mostly d) and 6% on Te1 (mostly p), and 2% on the half of the atoms that is furthest from the defect.", "bonds_and_near_distances_that_change_most_Å_from_0_to_-1": ["Cd1–Te1 2.854 → 2.802", "Cd3–Te1 2.854 → 2.802", "Cd2–Te2 2.853 → 2.802", "Cd4–Te3 2.853 → 2.802", "Cd5–Te2 2.850 → 2.802", "Cd6–Te3 2.850 → 2.802"], "columns": "atom | place at x = 0, in Å from the defect's middle | move to x = 1, in Å | moments at x = 0 and 1, in μB | Bader charges likewise", "nearest_atoms": ["Cr1 | 0.00 0.00 0.00 | 0.00 0.00 0.00 | 3.85 4.43 | 1.01 0.66", "Te1 | 1.63 -1.63 -1.50 | -0.03 0.03 -0.10 | 0.01 0.07 | -0.72 -0.69", "Te2 | -1.63 -1.64 1.50 | 0.03 0.04 0.10 | 0.02 0.07 | -0.72 -0.69", "Te3 | 1.64 1.63 1.50 | -0.04 -0.03 0.10 | 0.02 0.07 | -0.72 -0.69", "Te4 | -1.64 1.64 -1.51 | 0.03 -0.03 -0.09 | 0.02 0.07 | -0.72 -0.69", "Cd1 | 3.25 -0.01 -3.21 | 0.00 -0.02 -0.04 | 0.00 0.01 | 0.63 0.62", "Cd2 | -3.25 -0.02 3.21 | 0.00 -0.02 0.04 | 0.00 0.01 | 0.63 0.62", "Cd3 | 0.01 -3.25 -3.21 | 0.02 0.00 -0.04 | 0.00 0.01 | 0.63 0.62", "Cd4 | 0.02 3.25 3.21 | 0.02 0.00 0.04 | 0.00 0.01 | 0.63 0.62", "Cd5 | -0.02 -3.25 3.21 | -0.02 0.01 0.04 | 0.01 0.01 | 0.63 0.62", "Cd6 | 3.25 0.02 3.21 | -0.01 0.02 0.03 | 0.01 0.01 | 0.63 0.62", "Cd7 | 3.32 -3.32 0.03 | -0.07 0.07 -0.07 | 0.01 0.01 | 0.62 0.62", "Cd8 | -3.33 -3.32 -0.03 | 0.07 0.07 0.07 | 0.01 0.01 | 0.62 0.62", "Cd9 | 3.32 3.33 -0.03 | -0.07 -0.07 0.07 | 0.01 0.01 | 0.62 0.62"]}, "curves_in_HSE06": {"columns": "x | Q in u½Å | the cell's energy in eV above its own minimum, of Cr_Cd(0) | of Cr_Cd(-1). Brackets mark a point that the curve leaves out, as one charge's electrons are changing their state there or before it, and a dash one that wasn't obtained.", "points": ["-4.77 | -22.66 | 2.585 | –", "-3.44 | -16.34 | 1.387 | –", "-2.21 | -10.50 | 0.590 | (1.264)", "-1.05 | -4.97 | 0.136 | 0.542", "0.00 | 0.00 | 0.000 | 0.133", "0.25 | 1.19 | 0.008 | 0.075", "0.50 | 2.38 | 0.032 | 0.034", "0.75 | 3.57 | 0.073 | 0.008", "1.00 | 4.75 | (0.127) | 0.000", "2.02 | 9.60 | (0.416) | 0.144", "3.07 | 14.61 | – | 0.606", "4.13 | 19.65 | – | 1.404", "5.24 | 24.91 | – | 2.602"]}, "host_crystal": {"primitive_cell_Å": ["3.2787 -3.2787 0.0000", "-3.2787 0.0000 -3.2787", "3.2787 3.2787 0.0000"], "supercell_matrix": [[-3, -6, -3], [-3, 0, 3], [-3, 0, -3]], "nearest_image_Å": 19.7, "means_over_directions_in_r²SCAN": {"optical_permittivity": 7.52, "static_permittivity": 10.7, "mean_longitudinal_optical_phonon_meV": 20}, "masses_of_one_band_and_valley_in_HSE06": {"electron": {"density_of_states": 0.097, "harmonic_mean": 0.097}, "hole": {"density_of_states": 0.79, "harmonic_mean": 0.22}}}, "notes_on_the_results": {"notes_with_values_in_HSE06_unless_they_name_another_method": ["In HSE06, DD-r²SCAN, HISS and r²SCAN the carrier changes its orbital on the defect between the minima. The curves keep to one orbital, so barriers beyond that change are less sure."]}, "run_times": ["HSE06 relaxation and search for lower electronic states in our DFT code, 3 runs (216 atoms): 85 to 133 s each on one H100.", "HSE06 in our DFT code: both charges' relaxations, the points of both curves, and the searches for lower electronic states (216 atoms): 1,092 s on one H100.", "HSE06 relaxation of the perfect supercell, and band edges in the primitive cell, in our DFT code (216 atoms): 16 s on one H100.", "HSE06 electron–phonon couplings with the band edges in our DFT code (216 atoms): 455 s on one H100.", "DD-r²SCAN in our DFT code: both charges' relaxations, the points of both curves, and the searches for lower electronic states (216 atoms): 2,039 s on one H100.", "DD-r²SCAN relaxation of the perfect supercell, and band edges in the primitive cell, in our DFT code (216 atoms): 25 s on one H100.", "HISS in our DFT code: both charges' relaxations, the points of both curves, and the searches for lower electronic states (216 atoms): 1,300 s on one H100.", "HISS relaxation of the perfect supercell, and band edges in the primitive cell, in our DFT code (216 atoms): 27 s on one H100.", "r²SCAN in our DFT code: both charges' relaxations, the points of both curves, and the searches for lower electronic states (216 atoms): 12,847 s on 32 vCPUs (Intel Xeon 6975P-C).", "r²SCAN relaxation of the perfect supercell, and band edges in the primitive cell, in our DFT code (216 atoms): 107 s on 32 vCPUs (Intel Xeon)."]}